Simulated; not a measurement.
{"property": "charge levels of a point defect", "host": "litharge-type SnO", "formula": "SnO", "space_group": "P4/nmm", "defect": "K on a site of Sn", "symbol": "K_Sn", "method": "The defects' values and the gaps are calculated by DFT, and not measured. The main ones are the hybrid HSE06's, with r²SCAN's beside them where those were obtained. The program is the DFT code, a plane-wave PAW code, at 420 eV, with one mean-value k-point in each supercell. In every functional the cell is held at r²SCAN's lattice, and the host's sites and the distances between them are r²SCAN's. At each charge r²SCAN relaxed many starts in the small cell (sites, bonds made or broken, spins and random moves), and the best of those in the main cell. HSE06 then relaxed the best few at the charges that might be stable, with further starts where a carrier might settle on one atom. Charged cells have Kumagai and Oba's correction (Phys. Rev. B 89, 195205), by our own code, with the static permittivity. Band edges are the perfect crystal's in the same functional, a hybrid's from a coarse mesh plus r²SCAN's change to a fine one, and they aren't shifted to the measured gap. As a check of the size, r²SCAN's lowest structures were relaxed again in the large cell. There is no spin–orbit coupling, dispersion term or vibrational energy. Each run's spin is collinear and fixed. Open shells with no net spin were tried only on dangling bonds in a covalent crystal, or where some moments had turned over by themselves. Holes on separate anions were mostly tried only with parallel spins, so their net spin is undecided.", "known_error": "Against 60 measured levels of pairs, most of them in Si and none a deep one in an oxide, this method's HSE06 missed by 0.09 eV on average and by at most 0.42, so close levels or spins may be in the wrong order, and 14 of the 60 came out metastable or at or beyond a band's edge. Against 18 measured binding energies HSE06 missed by 0.21 eV on average and by at most 0.74, nearly always binding too strongly. Other functionals' values weren't checked against measurements. Levels in wide-gap oxides and nitrides are probably less sure, since they move with the share of exact exchange. The large cell moved about 95% of r²SCAN's levels and bindings by 0.09 eV or less, though it tends to move a layered host's further. Searching 61 defects again, with three times the random moves, found a lower state in HSE06 for 5 of them, by 0.2 to 0.5 eV, and at 7 of 183 stable charges.", "definitions": "Each charge has the lowest sites, shape and spin that were found for it, so a level may join states on unlike sites. Levels are thermodynamic. Stable charges, structures and unlabelled values are HSE06's. A level at or just beyond an edge is of a localised state, and may lie inside the real gap, above all where HSE06's is too narrow. Another functional's values are for the same charges, from its own valence band, and may lie outside its own gap. They're left out where no such state was obtained in it, or its lowest isn't counted. A state isn't counted if a carrier has over 30% of its weight spread on the far half of the atoms, so shallow, hydrogen-like levels are missing, and such a donor or acceptor shows as charged across the gap. Nor is one in which the host breaks down at an extreme charge, by joining its anions with more holes than the parts bring or by further atoms leaving their sites, though most that have a milder charge's shape do count, as do most pairs with v_O at +2. Such states weren't searched in full. A state's energy is its cell's less the perfect cell's, with its electrons exchanged at the valence band's top and no reservoir for its atoms. Its nearest atoms are in Å from its middle. An atom's moment is the spin in its share of the cell, which can be a neighbour's dangling bond's. A small v is a vacancy.", "notes_with_values_in_HSE06_unless_they_name_another_method": [], "band_gap_eV": {"HSE06": 0.61, "r2SCAN": 0.37}, "stable_charges_in_HSE06": [-1], "charge_transition_levels": [], "states": [{"method": "HSE06", "charge": -1, "stable_for_fermi_levels_eV": [0.0, 0.61], "net_spin_μB": 0, "structure": "One K lies 0.30 Å from a 4-fold site of Sn, with 4 O at 2.61 to 2.62 Å.", "energy_eV": {"HSE06": 4488.892}, "of_which_Kumagai_Oba_correction_eV": 0.14, "nearest_atoms": ["K 0.00 0.00 0.00", "O -0.01 -2.07 1.60", "O 0.01 2.06 1.60", "O 2.09 -0.02 1.58", "O -2.09 0.02 1.58"]}], "search": {"charges_tried": [-3, -2, -1, 0], "r2SCAN_relaxations_in_the_small_cell": 167, "r2SCAN_relaxations_in_the_main_cell": 4, "HSE06_relaxations": 1}, "host_crystal": {"lattice": "relaxed in r²SCAN", "primitive_cell_Å": ["3.8076 0.0000 0.0000", "0.0000 3.8076 0.0000", "0.0000 0.0000 4.9395"], "atoms_Å": ["Sn 0.9519 0.9519 1.1471", "Sn 2.8557 2.8557 3.7924", "O 2.8557 0.9519 0.0000", "O 0.9519 2.8557 0.0000"], "static_permittivity_in_r2SCAN_xx_yy_zz": [20.8, 20.8, 11.6], "supercells": {"small": {"atoms": 72, "nearest_image_Å": 11.3}, "main": {"atoms": 120, "nearest_image_Å": 13, "matrix": [[-1, -2, 2], [2, 1, 2], [-2, 3, 0]], "k_point": [0.23, -0.23, -0.25]}, "large": {"atoms": 240, "nearest_image_Å": 17}}}, "run_times": ["search of many r²SCAN relaxations, four at a time, in the small cell, 4 runs (72 atoms): 451 to 1,186 s each on 16 vCPUs (AMD EPYC).", "r²SCAN relaxation, in the main cell, 5 runs: 48 to 129 s each on 8 vCPUs (AMD EPYC).", "HSE06 band edges, in the primitive cell (4 atoms): 7 s on 32 vCPUs (AMD EPYC).", "r²SCAN band edges, in the primitive cell, 2 runs (4 atoms): 6 to 8 s each on 32 vCPUs (AMD EPYC).", "HSE06 relaxation, in the main cell, 2 runs: 6 s each on one H100.", "r²SCAN relaxation, in the large cell, 2 runs: 5 to 6 s each on one H100."]}